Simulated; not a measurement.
{"formula": "TiTaWIr", "space_group": "F-43m", "property": "Mössbauer parameters", "of": {"nucleus": "193Ir"}, "method": {"name": "r²SCAN", "program": "dft", "known_error": "In our tests its isomer shifts missed 7 measured ones by 0.12 mm/s on average, of a range of 2.5, but none was in an alloy."}, "notes": ["The parameters are for atoms at rest. They are calculated with harder PAW data than usual. Velocities are for the γ ray of 73 keV.", "The isomer shift is against Ir metal, from the density at the nucleus by a straight line that is fitted to the measured shifts of 7 sites. So few sites make the known error itself unsure, and five of them are complex ions, which we calculated in salts of our own choice.", "The values leave out spin–orbit coupling."], "values": {"sites": {"Ir": {"isomer_shift_mm_per_s": 1.29, "quadrupole_splitting_mm_per_s": 0}}}, "structure": {"cell": {"a": 6.32}, "sites": [["Ti", "4a", 0, 0, 0], ["Ta", "4b", 0.5, 0.5, 0.5], ["W", "4c", 0.25, 0.25, 0.25], ["Ir", "4d", 0.75, 0.75, 0.75]], "relaxed_in": "r²SCAN", "starting_structure": "a calculated one from the Alexandria database"}, "ground_state": {"method": "r²SCAN", "program": "dft", "energy_above_hull_meV_per_atom": 38, "magnetic_order": "none"}, "notes_on_the_results": {"notes": ["By Löwdin's projections, Ir's d orbitals hold 7.84 electrons. These counts move charge from anions to cations, so they compare only between sites with like neighbours, and to about 0.03 electron.", "The remaining notes are on the crystal's structure and ground state.", "Spin–orbit coupling takes the ground state's density of states at the Fermi level from 0.21 to 0.13 per eV per atom."]}, "run_times": {"this_property": ["r²SCAN single point with electric field gradients, 2 runs (4 atoms, 800 eV cutoff): 49 s (18×18×18 k-mesh) and 1.7 min (25×25×25 k-mesh) on 4 vCPUs (AMD EPYC).", "r²SCAN single point (4 atoms, 15×15×15 k-mesh): 13 s on 4 vCPUs (AMD EPYC).", "Together these used 11 vCPU-minutes."]}}